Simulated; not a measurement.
{"property": "binding energies and charge levels of a defect pair", "host": "quartz-type GeO₂", "formula": "GeO2", "space_group": "P3_121", "defect": "F on a site of O next to a vacancy of O", "symbol": "F_O–v_O", "method": "The defects' values and the gaps are calculated by DFT, and not measured. The main ones are the hybrid HSE06's, with PBE0's and r²SCAN's beside them where those were obtained. The program is the DFT code, a plane-wave PAW code, at 420 eV, with one mean-value k-point in each supercell. In every functional the cell is held at r²SCAN's lattice, and the host's sites and the distances between them are r²SCAN's. At each charge r²SCAN relaxed many starts in the small cell (sites, bonds made or broken, spins and random moves), and the best of those in the main cell. HSE06 then relaxed the best few at the charges that might be stable, with further starts where a carrier might settle on one atom. PBE0, whose gap is wider, relaxed HSE06's lowest states again. Charged cells have Kumagai and Oba's correction (Phys. Rev. B 89, 195205), by our own code, with the static permittivity. Band edges are the perfect crystal's in the same functional, a hybrid's from a coarse mesh plus r²SCAN's change to a fine one, and they aren't shifted to the measured gap. As a check of the size, r²SCAN's lowest structures were relaxed again in the large cell. There is no spin–orbit coupling, dispersion term or vibrational energy. Each run's spin is collinear and fixed. Open shells with no net spin were tried only on dangling bonds in a covalent crystal, or where some moments had turned over by themselves. Holes on separate anions were mostly tried only with parallel spins, so their net spin is undecided.", "known_error": "Against 60 measured levels of pairs, most of them in Si and none a deep one in an oxide, this method's HSE06 missed by 0.09 eV on average and by at most 0.42, so close levels or spins may be in the wrong order, and 14 of the 60 came out metastable or at or beyond a band's edge. Against 18 measured binding energies HSE06 missed by 0.21 eV on average and by at most 0.74, nearly always binding too strongly. Other functionals' values weren't checked against measurements. Levels in wide-gap oxides and nitrides are probably less sure, since they move with the share of exact exchange. The large cell moved about 95% of r²SCAN's levels and bindings by 0.09 eV or less, though it tends to move a layered host's further. Searching 61 defects again, with three times the random moves, found a lower state in HSE06 for 5 of them, by 0.2 to 0.5 eV, and at 7 of 183 stable charges.", "definitions": "The two parts are nearest neighbours of their kinds of site, and an interstitial lies beside its partner or on an atom beside it. A binding energy is the separate parts' energy less the pair's, so it's positive where they attract. At a fixed charge the parts share it in the cheapest way that their counted states allow, which may leave a hole (h⁺) or an electron (e⁻) to the crystal. At a given Fermi level each has its own stable charge, and electrons come and go at that level. A neutral defect is the lowest of its neutral state and its charged ones with their carriers given to the crystal, at the band's edge or self-trapped. Each charge has the lowest sites, shape and spin that were found for it, so a level may join states on unlike sites. Levels are thermodynamic. Stable charges, structures and unlabelled values are HSE06's. A level at or just beyond an edge is of a localised state, and may lie inside the real gap, above all where HSE06's is too narrow. Another functional's values are for the same charges, from its own valence band, and may lie outside its own gap. They're left out where no such state was obtained in it, or its lowest isn't counted. A state isn't counted if a carrier has over 30% of its weight spread on the far half of the atoms, so shallow, hydrogen-like levels are missing, and such a donor or acceptor shows as charged across the gap. Nor is one in which the host breaks down at an extreme charge, by joining its anions with more holes than the parts bring or by further atoms leaving their sites, though most that have a milder charge's shape do count, as do most pairs with v_O at +2. Such states weren't searched in full. A state's energy is its cell's less the perfect cell's, with its electrons exchanged at the valence band's top and no reservoir for its atoms. Its nearest atoms are in Å from its middle. An atom's moment is the spin in its share of the cell, which can be a neighbour's dangling bond's. A small v is a vacancy.", "notes_with_values_in_HSE06_unless_they_name_another_method": ["Some of these results are doubtful; see the notes after them."], "band_gap_eV": {"HSE06": 5.47, "PBE0": 6.21, "r2SCAN": 4.22}, "binding_energies": {"at_fixed_charge": [{"reaction": "F_O(+1) + v_O(+2) → F_O–v_O(+3)", "binding_eV": {"HSE06": -0.45, "PBE0": -0.45, "r2SCAN": -0.4, "r2SCAN_in_the_large_cell": -0.59}}, {"reaction": "F_O(+1) + v_O(0) → F_O–v_O(+1)", "binding_eV": {"HSE06": 0.36, "PBE0": 0.36, "r2SCAN": 0.35, "r2SCAN_in_the_large_cell": 0.34}}, {"reaction": "F_O(-1) + v_O(0) → F_O–v_O(-1)", "binding_eV": {"HSE06": 0.59, "PBE0": 0.59, "r2SCAN": 0.55, "r2SCAN_in_the_large_cell": 0.54}}], "by_fermi_level_in_HSE06": [{"fermi_level": "the host's own trapped hole's", "reaction": "F_O(+1) + v_O(+2) → F_O–v_O(+3)", "binding_eV": {"HSE06": -0.45}}, {"fermi_level": "mid-gap", "reaction": "F_O(+1) + v_O(0) → F_O–v_O(+1)", "binding_eV": {"HSE06": 0.37}}, {"fermi_level": "the conduction band's bottom", "reaction": "F_O(-1) + v_O(0) → F_O–v_O(-1)", "binding_eV": {"HSE06": 0.59}}], "between_neutral_defects_in_HSE06": {"binding_eV": {"HSE06": 0.71}, "with_their_carriers_in_the_crystal": []}}, "stable_charges_in_HSE06": [3, 1, -1], "charge_transition_levels": [{"transition": "(+3/+1)", "above_valence_band_eV": {"HSE06": 2.09, "PBE0": 2.49, "r2SCAN": 1.24, "r2SCAN_in_the_large_cell": 1.12}, "below_conduction_band_in_HSE06_eV": 3.38}, {"transition": "(+1/-1)", "above_valence_band_eV": {"HSE06": 4.13, "PBE0": 4.53, "r2SCAN": 3.2, "r2SCAN_in_the_large_cell": 3.19}, "below_conduction_band_in_HSE06_eV": 1.33}], "levels_of_metastable_charges_between": [{"transition": "(+3/+2)", "above_valence_band_eV": {"HSE06": 2.74, "r2SCAN": 1.85}, "below_conduction_band_in_HSE06_eV": 2.73}, {"transition": "(+2/+1)", "above_valence_band_eV": {"HSE06": 1.44, "r2SCAN": 0.64}, "below_conduction_band_in_HSE06_eV": 4.03}, {"transition": "(+1/0)", "above_valence_band_eV": {"HSE06": 4.34, "r2SCAN": 3.32}, "below_conduction_band_in_HSE06_eV": 1.13}, {"transition": "(0/-1)", "above_valence_band_eV": {"HSE06": 3.93, "r2SCAN": 3.08}, "below_conduction_band_in_HSE06_eV": 1.54}], "parts_alone": {"F_O": {"stable_charges_in_HSE06": [1, -1], "charge_transition_levels": [{"transition": "(+1/-1)", "above_valence_band_eV": {"HSE06": 4.24, "PBE0": 4.64, "r2SCAN": 3.3, "r2SCAN_in_the_large_cell": 3.29}, "below_conduction_band_in_HSE06_eV": 1.22}], "levels_of_metastable_charges_between": [{"transition": "(+1/0)", "above_valence_band_eV": {"HSE06": 4.69, "PBE0": 5.09, "r2SCAN": 3.69, "r2SCAN_in_the_large_cell": 3.67}, "below_conduction_band_in_HSE06_eV": 0.78}, {"transition": "(0/-1)", "above_valence_band_eV": {"HSE06": 3.8, "PBE0": 4.19, "r2SCAN": 2.91, "r2SCAN_in_the_large_cell": 2.91}, "below_conduction_band_in_HSE06_eV": 1.67}]}, "v_O": {"stable_charges_in_HSE06": [2, 0], "charge_transition_levels": [{"transition": "(+2/0)", "above_valence_band_eV": {"HSE06": 2.5, "PBE0": 2.9, "r2SCAN": 1.62, "r2SCAN_in_the_large_cell": 1.58}, "below_conduction_band_in_HSE06_eV": 2.97}], "levels_of_metastable_charges_between": [{"transition": "(+2/+1)", "above_valence_band_eV": {"HSE06": 3.19, "r2SCAN": 2.24}, "below_conduction_band_in_HSE06_eV": 2.27}, {"transition": "(+1/0)", "above_valence_band_eV": {"HSE06": 1.81, "r2SCAN": 1.0}, "below_conduction_band_in_HSE06_eV": 3.66}], "levels_at_or_just_beyond_an_edge_in_HSE06": [{"transition": "(0/-1)", "above_valence_band_eV": {"HSE06": 5.76, "PBE0": 6.16, "r2SCAN": 4.67, "r2SCAN_in_the_large_cell": 4.69}, "below_conduction_band_in_HSE06_eV": -0.29, "below_conduction_band_in_PBE0_eV": 0.05}]}}, "states": [{"method": "HSE06", "charge": 3, "stable_for_fermi_levels_eV": [0.0, 2.09], "net_spin_μB": 0, "structure": "One Ge lies between the sites, with 4 O at 1.72 to 1.90 Å. One Ge lies between the sites, with 4 O at 1.72 to 1.96 Å. One F lies on a 2-fold site of O, with 1 Ge at 1.72 Å. One Ge lies between the sites, with 4 O at 1.70 to 1.91 Å. A 4-fold site of Ge is empty, 1.40 Å from the Ge, 2.26 Å from the Ge and 3.54 Å from the F. A 4-fold site of Ge is empty, 3.46 Å from the Ge, 2.15 Å from the Ge and 1.70 Å from the F. A 2-fold site of O is empty, 4.24 Å from the Ge, 3.76 Å from the Ge and 2.90 Å from the F. A 4-fold site of Ge is empty, 4.30 Å from the Ge, 4.77 Å from the Ge and 4.49 Å from the F.", "energy_eV": {"HSE06": 319.459}, "of_which_Kumagai_Oba_correction_eV": 1.718, "nearest_atoms": ["Ge 0.33 -1.84 1.75", "Ge 0.11 -2.10 -1.25", "F 1.86 0.06 -1.78", "Ge -2.08 2.61 1.62", "O -2.61 3.33 0.18", "O -0.44 2.64 2.14", "O -0.10 -3.51 1.67", "O 1.98 -1.72 2.19", "O -0.52 -1.14 -2.53", "Ge 2.82 -0.46 -3.11", "O -2.52 0.94 1.57", "O -0.28 -1.26 0.23", "O 1.72 -2.71 -0.94", "O -0.52 -0.73 3.03", "O -3.00 3.63 2.95", "O -0.64 -3.83 -1.77"], "next_state_found": {"method": "HSE06", "higher_by_eV": {"HSE06": 0.19}, "net_spin_μB": 0, "structure": "One Ge lies between the sites, with 4 O at 1.70 to 1.96 Å. One Ge lies between the sites, with 4 O at 1.70 to 1.91 Å. One Ge lies between the sites, with 4 O at 1.71 to 1.92 Å. One Ge lies between the sites, with 1 F at 1.72 Å and 3 O at 1.73 to 1.76 Å. One F lies 0.30 Å from a 2-fold site of O, with 1 Ge at 1.72 Å. A 4-fold site of Ge is empty, 5.44 Å from the Ge, 5.97 Å from the Ge and 1.37 Å from the Ge. A 4-fold site of Ge is empty, 4.36 Å from the Ge, 4.48 Å from the Ge and 3.40 Å from the Ge. A 2-fold site of O is empty, 5.62 Å from the Ge, 3.07 Å from the Ge and 4.17 Å from the Ge. A 4-fold site of Ge is empty, 1.24 Å from the Ge and 5.51 Å from the Ge. A 4-fold site of Ge is empty, 1.34 Å from the Ge and 4.25 Å from the Ge."}}, {"method": "HSE06", "charge": 2, "stable_for_fermi_levels_eV": null, "net_spin_μB": 1, "structure": "One F lies on a 2-fold site of O, with 2 Ge at 1.87 to 1.94 Å. One Ge lies between the sites, with 4 O at 1.70 to 1.91 Å. A 2-fold site of O is empty, 2.88 Å from the F and 3.06 Å from the Ge. A 4-fold site of Ge is empty, 4.48 Å from the F and 1.33 Å from the Ge. The two empty sites are 1.75 Å apart. Those two atoms are 5.79 Å apart. Its largest moments, in μB, are 0.59 on Ge.", "energy_eV": {"HSE06": 322.2}, "of_which_Kumagai_Oba_correction_eV": 0.81}, {"method": "HSE06", "charge": 1, "stable_for_fermi_levels_eV": [2.09, 4.13], "net_spin_μB": 0, "structure": "One Ge lies between the sites, with 3 O at 1.72 to 2.04 Å and 1 Ge at 2.47 Å. One F lies on a 2-fold site of O, with 1 Ge at 1.72 Å. A 4-fold site of Ge is empty, 1.27 Å from the Ge and 1.80 Å from the F. A 2-fold site of O is empty, 1.50 Å from the Ge and 2.85 Å from the F. The two empty sites are 1.75 Å apart. Those two atoms are 2.99 Å apart.", "energy_eV": {"HSE06": 323.641}, "of_which_Kumagai_Oba_correction_eV": 0.206, "nearest_atoms": ["Ge 0.89 -0.45 -0.71", "F -0.87 0.30 1.59", "O -0.30 -1.68 -0.66", "Ge -2.48 0.00 2.13", "O 1.83 -0.78 0.70", "Ge 1.05 1.85 -1.62", "O 2.31 -1.06 -2.04"], "next_state_found": {"method": "HSE06", "higher_by_eV": {"HSE06": 0.04}, "net_spin_μB": 0, "structure": "One F lies on a 2-fold site of O, with 2 Ge at 1.83 to 2.02 Å. A 2-fold site of O is empty, 2.86 Å from the F. Of the host's other atoms, these have drawn together: Ge–Ge from 3.16 to 2.56 Å."}}, {"method": "HSE06", "charge": 0, "stable_for_fermi_levels_eV": null, "net_spin_μB": 1, "structure": "One F lies on a 2-fold site of O, with 1 Ge at 1.72 Å. A 2-fold site of O is empty, 2.86 Å from the F. Its largest moments, in μB, are 0.31 on Ge and 0.27 on Ge.", "energy_eV": {"HSE06": 327.981}, "of_which_Kumagai_Oba_correction_eV": 0}, {"method": "HSE06", "charge": -1, "stable_for_fermi_levels_eV": [4.13, 5.47], "net_spin_μB": 0, "structure": "One F lies between the sites, with 2 Ge at 2.06 to 2.07 Å and 2 O at 2.65 Å. A 2-fold site of O is empty, 1.52 Å from the F. A 2-fold site of O is empty, 1.53 Å from the F. The two empty sites are 3.02 Å apart. Of the host's other atoms, these have drawn together: Ge–Ge from 3.16 to 2.48 Å and Ge–Ge from 3.16 to 2.48 Å.", "energy_eV": {"HSE06": 331.908}, "of_which_Kumagai_Oba_correction_eV": 0.28, "nearest_atoms": ["F -0.06 -0.13 0.01", "Ge -1.70 0.45 1.12", "Ge 1.25 -1.24 -1.12", "Ge 0.66 0.58 -2.69", "Ge 0.17 0.83 2.71", "O 1.85 1.01 2.19", "O -0.04 2.12 -2.18"], "next_state_found": {"method": "HSE06", "higher_by_eV": {"HSE06": 0.23}, "net_spin_μB": 0, "structure": "One F lies between the sites, with 2 Ge at 1.94 to 2.49 Å. A 2-fold site of O is empty, 2.04 Å from the F. A 2-fold site of O is empty, 1.75 Å from the F. The two empty sites are 3.53 Å apart. Of the host's other atoms, these have drawn together: Ge–Ge from 3.16 to 2.48 Å and Ge–Ge from 3.16 to 2.48 Å."}}, {"method": "HSE06", "charge": -2, "stable_for_fermi_levels_eV": null, "net_spin_μB": 1, "structure": "One F lies between the sites, with 1 Ge at 1.88 Å. A 2-fold site of O is empty, 4.12 Å from the F. A 2-fold site of O is empty, 1.53 Å from the F. The two empty sites are 2.79 Å apart. Its largest moments, in μB, are 0.26 on Ge, 0.17 on Ge and 0.14 on Ge.", "energy_eV": {"HSE06": 338.441}, "of_which_Kumagai_Oba_correction_eV": 1.012}], "search": {"charges_tried": [-3, -2, -1, 0, 1, 2, 3], "r2SCAN_relaxations_in_the_small_cell": 445, "r2SCAN_relaxations_in_the_main_cell": 62, "HSE06_relaxations": 24}, "host_crystal": {"lattice": "relaxed in r²SCAN", "primitive_cell_Å": ["4.9865 0.0000 0.0000", "-2.4932 4.3184 0.0000", "0.0000 0.0000 5.6772"], "atoms_Å": ["Ge 2.2495 0.0000 1.8924", "Ge -1.1247 1.9481 3.7848", "Ge 1.3685 2.3703 0.0000", "O -1.2737 3.0090 2.4028", "O 0.5242 1.7109 4.2952", "O 0.7495 3.9169 0.5104", "O 3.2427 0.4015 3.2744", "O 1.2196 1.3094 1.3820", "O 3.0174 2.6075 5.1668"], "static_permittivity_in_r2SCAN_xx_yy_zz": [5.9, 5.9, 6.0], "supercells": {"small": {"atoms": 72, "nearest_image_Å": 10.3}, "main": {"atoms": 126, "nearest_image_Å": 12.4, "matrix": [[0, 1, -2], [2, -1, 0], [-3, -2, 0]], "k_point": [0.23, 0.353, -0.208]}, "large": {"atoms": 270, "nearest_image_Å": 16}}}, "notes_on_the_results": {"notes_with_values_in_HSE06_unless_they_name_another_method": ["F_O–v_O(+3) moves, in r²SCAN, by +0.26 eV in the large cell, so its energy isn't converged with the size.", "F_O–v_O(+3) fits a point charge poorly, so its correction may be off by 0.3 eV, by a rough estimate.", "In HSE06 the host traps a hole by itself, 0.03 eV from the band's edge, so a further one that a defect holds no more than 0.05 eV deeper isn't counted."]}, "run_times": ["search of many r²SCAN relaxations, four at a time, in the small cell, 12 runs (71 to 72 atoms): 985 to 1,598 s each on 16 vCPUs (AMD EPYC, Intel Xeon).", "r²SCAN relaxation, in the main cell, 63 runs: 32 to 311 s each on 8 vCPUs (AMD EPYC, Intel Xeon).", "HSE06 band edges, in the primitive cell (9 atoms): 16 s on 32 vCPUs (AMD EPYC).", "r²SCAN band edges, in the primitive cell, 2 runs (9 atoms): 5 to 15 s each on 32 vCPUs (AMD EPYC).", "HSE06 relaxation, in the main cell, 25 runs: 5 to 19 s each on one H100.", "r²SCAN relaxation, in the large cell, 4 runs: 4 to 6 s each on one H100.", "PBE0 relaxation, in the main cell, 4 runs: 5 to 6 s each on one H100.", "PBE0 band edges, in the primitive cell (9 atoms): 15 s on 32 vCPUs (AMD EPYC)."]}